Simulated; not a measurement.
{"material": "amorphous SiO₂/largely crystalline HfO₂ with an oxide layer of 50% Pm and 50% Zr, at 3.6×10¹⁴ cations/cm²", "family": "thinner and thicker dipole layers between amorphous silica and largely crystalline hafnia", "design": {"dopant": "Pm", "codopant": "Zr", "share": 50, "cations": 4}, "added_cations_1e14_per_cm2": {"Pm": 1.81, "Zr": 1.81}, "method": "Learned potentials made this structure. NEP89 quenched the two films, and PET-MAD relaxed them, and then, with every mass set to 25 u, melted the middle of the stack at 5000 K, held it at 3200 K for 4.5 ps, cooled it to 1400 K in 9 ps and then to 100 K, and relaxed it. r²SCAN in our DFT code at 500 eV (PAW, Γ point, dipole correction) then relaxed it for up to 12 steps, towards 0.12 eV/Å. Atoms tagged 0 stayed where the potentials put them, and those tagged 2 moved as one body. The undoped stacks' and crystalline oxides' values were calculated beforehand in our DFT code, with the same PAW files. A threshold shift is the vacuum step of a blank, which is the same stack with a layer of HfO₂, less this stack's. The learned potential is poor for open 4f shells, so it melted La in place of Pm, and only the DFT relaxation tells the two apart. There Pm is trivalent, with its 4f electrons held in the core, so their levels are left out of the gap. The blank's layer has as many cations as this one. What HSE06 adds to the blank is taken from a blank with eight. No cell was tested for whether bonds still join the silica to the hafnia.", "check_against_measurements": "At this dose the method failed its check. With La, Al and Y, mean shifts from the blank were 0.165 V off, where predicting no shift gives 0.166, though the three came out in the measured order. From the stack with no layer, which wasn't the check's zero, they were 0.05 V off. The measured values were interpolated or scaled from other doses, and the other elements and quantities are unchecked at this one. No measured shift was compared for Pm. No measured shift was compared for Zr.", "limits": "There is no silicon channel, gate metal or fixed charge, and the layer was put at the interface by hand. The potentials have no explicit long-range electrostatics. PET-MAD's energies favour large dipoles more than r²SCAN's do, so it probably exaggerates differences between layers. The slab's free faces can set its gap. The melt's height is fixed by an assumed volume for each oxide, which the added thickness mostly repeats.", "note": "This is one small glass. Its step scatters from glass to glass by 0.6 to 1.2 V, depending on the layer, so only the mean of many is a prediction. A state's shares are as our DFT code divides it among the atoms, and another division would give other shares.", "caution": "Some of these results are doubtful; see the notes after them.", "zero_of_the_shifts": "The blank only adds HfO₂ to HfO₂, which should shift nothing, yet its vacuum step lies 0.21 ± 0.05 V from that of the stack with no layer, for an unknown cause. So the zero of these shifts is unsure by about that much, and those from the blank were mostly more negative than the measured ones.", "threshold_shift_of_all_cells_V": {"mean": -0.258, "standard_error": 0.069, "cells": 127, "mean_from_the_stack_with_no_layer": -0.045}, "r2SCAN": {"vacuum_step_hafnia_less_silica_eV": -1.01, "slab_gap_eV": 4.255, "highest_filled_state_shares": {"O": 0.95, "Si": 0.0, "Hf": 0.04, "Zr": 0.0, "Pm": 0.01}, "lowest_empty_state_shares": {"O": 0.48, "Si": 0.01, "Hf": 0.44, "Zr": 0.02, "Pm": 0.05}, "threshold_shift_V": -0.827, "largest_force_left_eV_per_angstrom": 0.112, "dopants": {"Pm": {"effective_coordination_number": 5.54, "oxygen_bond_angstrom": 2.394, "share_of_its_oxygens_on_Si": 0.09, "share_of_its_oxygens_on_Hf": 1.0}, "Zr": {"effective_coordination_number": 4.4, "oxygen_bond_angstrom": 2.021, "share_of_its_oxygens_on_Si": 0.44, "share_of_its_oxygens_on_Hf": 0.56}}, "Si_O_Si_bridges": 44, "oxygens_on_one_Si": 8, "O_O_bonds": 0}, "structure_from_the_learned_potentials": {"cell_angstrom": [10.5, 10.5, 28.0], "elements": "O Si Si O O Si Si O O Si O O O O O O Si Si O O O O O Si O O O O O Si O O Si Si Si O O O O O Si O Si O O Si O Si O O O O O O Si Si Si O Si O Si O O O O O Si Si Si O O O O O O O Hf O O Hf Hf O Hf O Hf O O Hf O O O Hf O O Hf O Hf O O Hf O O O O Hf O O O Hf Hf O O O Hf O Hf O Hf O O O Hf O Hf O Hf O O O Hf O O Hf O O Hf O Hf O O O Hf O O O Zr Pm O Pm O O O Zr O O", "tags": "01110110100100100000110011110000010110001101001101000110001101001101100012212112121121211212222111121122221221122221211121122112121112212211212211111111111", "positions_angstrom": [[3.617, 1.126, 7.421], [0.463, 0.361, 11.53], [6.618, 0.285, 11.308], [7.631, 0.733, 10.07], [2.63, 7.328, 5.595], [7.338, 3.906, 11.26], [2.914, 3.856, 13.036], [6.095, 4.151, 5.832], [6.226, 5.438, 14.839], [1.507, 3.139, 6.217], [9.418, 0.23, 6.048], [2.001, 7.873, 10.231], [2.141, 4.634, 5.978], [0.182, 6.115, 6.04], [6.317, 3.134, 10.216], [10.441, 2.784, 5.885], [6.279, 2.517, 6.022], [1.749, 6.162, 6.371], [7.219, 9.412, 6.9], [8.988, 1.961, 7.971], [5.011, 0.746, 11.226], [10.177, 1.042, 12.81], [2.459, 2.173, 5.321], [8.832, 9.543, 7.001], [1.622, 3.402, 13.938], [6.463, 9.199, 11.354], [6.342, 4.389, 12.435], [1.467, 7.71, 12.92], [9.32, 8.074, 6.605], [2.61, 7.685, 8.69], [4.846, 8.746, 6.361], [6.202, 2.205, 7.621], [6.778, 5.261, 6.822], [5.72, 4.227, 13.923], [9.443, 6.507, 6.976], [10.334, 1.112, 10.218], [8.47, 2.908, 11.866], [1.699, 2.822, 7.812], [9.465, 6.393, 8.608], [7.808, 2.2, 5.57], [0.824, 7.861, 11.449], [8.147, 7.68, 10.305], [3.26, 8.761, 6.138], [10.353, 6.619, 11.103], [5.09, 1.649, 5.305], [9.194, 1.832, 6.347], [2.9, 1.67, 9.912], [3.478, 1.283, 11.36], [9.324, 9.931, 8.5], [8.254, 5.047, 10.584], [3.969, 6.852, 9.004], [2.619, 8.9, 7.616], [6.53, 4.688, 8.322], [0.088, 9.302, 11.364], [8.66, 1.77, 13.006], [3.077, 2.262, 8.448], [6.088, 8.315, 7.268], [6.265, 6.781, 6.777], [9.053, 6.375, 10.154], [4.079, 4.542, 13.994], [3.602, 1.123, 5.79], [2.79, 4.986, 11.868], [8.343, 5.433, 6.477], [1.749, 6.509, 7.978], [7.395, 0.749, 12.685], [3.391, 7.493, 15.099], [5.746, 3.326, 8.699], [9.041, 0.862, 9.22], [6.569, 7.942, 10.351], [5.972, 8.356, 8.9], [3.092, 10.142, 5.288], [4.138, 3.494, 8.548], [3.556, 2.496, 12.402], [0.345, 7.906, 20.689], [0.394, 9.658, 22.644], [6.925, 1.4, 16.713], [1.76, 9.656, 21.169], [9.624, 2.634, 18.403], [2.072, 1.157, 17.163], [7.008, 2.649, 21.187], [0.327, 4.435, 18.426], [5.597, 0.904, 20.699], [4.853, 6.374, 16.017], [1.674, 2.733, 19.016], [9.6, 4.4, 22.279], [4.588, 2.622, 18.621], [8.452, 9.654, 22.709], [5.972, 4.241, 18.55], [9.368, 6.613, 15.11], [8.12, 4.399, 20.9], [3.466, 2.202, 15.54], [7.008, 6.15, 21.187], [3.195, 9.654, 22.703], [8.454, 6.153, 22.709], [1.759, 2.655, 21.166], [6.79, 9.772, 19.065], [10.479, 7.657, 18.567], [10.28, 1.286, 16.372], [4.494, 4.749, 17.168], [7.012, 9.651, 21.183], [1.035, 9.638, 18.823], [1.761, 4.408, 16.936], [5.638, 2.649, 22.66], [5.593, 4.399, 20.701], [1.758, 6.156, 21.169], [2.874, 7.906, 20.885], [8.554, 7.985, 17.845], [8.123, 7.901, 20.895], [9.598, 7.902, 22.279], [3.111, 3.045, 17.378], [6.714, 6.081, 19.067], [5.594, 7.895, 20.7], [8.453, 2.649, 22.712], [9.6, 0.903, 22.278], [5.639, 6.148, 22.66], [3.133, 8.877, 13.666], [0.343, 4.405, 20.687], [0.478, 1.136, 18.425], [8.707, 2.348, 14.49], [0.986, 7.619, 16.861], [0.396, 2.655, 22.644], [8.627, 2.679, 16.493], [4.672, 0.2, 17.17], [4.341, 4.403, 22.281], [5.638, 9.652, 22.65], [6.456, 7.929, 18.371], [9.44, 5.848, 18.449], [2.877, 0.904, 20.883], [7.029, 2.624, 19.125], [4.342, 7.902, 22.281], [1.37, 6.148, 19.108], [7.321, 4.264, 17.051], [5.939, 1.006, 18.506], [2.873, 4.408, 20.885], [0.394, 6.153, 22.645], [1.423, 1.538, 15.168], [0.348, 0.909, 20.687], [4.343, 0.902, 22.279], [6.619, 7.198, 16.475], [4.628, 10.115, 14.242], [8.125, 0.902, 20.892], [8.373, 6.076, 16.671], [3.196, 2.655, 22.696], [3.196, 6.156, 22.7], [2.139, 0.362, 11.86], [5.23, 1.111, 15.356], [2.766, 9.145, 17.093], [3.98, 8.127, 12.093], [0.877, 5.94, 15.063], [5.841, 6.617, 10.909], [1.904, 10.214, 14.754], [4.533, 7.693, 17.661], [3.886, 6.522, 11.012], [5.947, 2.723, 14.42], [9.801, 4.366, 16.401]]}, "structure_after_r2SCAN": {"cell_angstrom": [10.5, 10.5, 28.0], "elements": "O Si Si O O Si Si O O Si O O O O O O Si Si O O O O O Si O O O O O Si O O Si Si Si O O O O O Si O Si O O Si O Si O O O O O O Si Si Si O Si O Si O O O O O Si Si Si O O O O O O O Hf O O Hf Hf O Hf O Hf O O Hf O O O Hf O O Hf O Hf O O Hf O O O O Hf O O O Hf Hf O O O Hf O Hf O Hf O O O Hf O Hf O Hf O O O Hf O O Hf O O Hf O Hf O O O Hf O O O Zr Pm O Pm O O O Zr O O", "tags": "01110110100100100000110011110000010110001101001101000110001101001101100012212112121121211212222111121122221221122221211121122112121112212211212211111111111", "positions_angstrom": [[3.617, 1.126, 7.421], [0.473, 0.395, 11.514], [6.638, 0.352, 11.305], [7.668, 0.764, 10.076], [2.63, 7.328, 5.595], [7.341, 3.956, 11.191], [2.869, 3.959, 12.841], [6.095, 4.151, 5.832], [6.123, 5.8, 14.572], [1.507, 3.139, 6.217], [9.418, 0.23, 6.048], [1.954, 7.92, 10.187], [2.141, 4.634, 5.978], [0.182, 6.115, 6.04], [6.329, 3.121, 10.195], [10.441, 2.784, 5.885], [6.279, 2.517, 6.022], [1.749, 6.162, 6.371], [7.219, 9.412, 6.9], [8.988, 1.961, 7.971], [5.039, 0.808, 11.169], [10.192, 1.123, 12.769], [2.459, 2.173, 5.321], [8.832, 9.543, 7.001], [1.587, 3.525, 13.745], [6.497, 9.267, 11.359], [6.325, 4.496, 12.304], [1.511, 7.715, 12.867], [9.32, 8.074, 6.605], [2.61, 7.685, 8.69], [4.846, 8.746, 6.361], [6.202, 2.205, 7.621], [6.778, 5.261, 6.822], [5.668, 4.49, 13.78], [9.443, 6.507, 6.976], [10.373, 1.119, 10.182], [8.496, 2.972, 11.762], [1.699, 2.822, 7.812], [9.465, 6.393, 8.608], [7.808, 2.2, 5.57], [0.818, 7.883, 11.421], [8.161, 7.744, 10.278], [3.26, 8.761, 6.138], [10.331, 6.652, 11.107], [5.09, 1.649, 5.305], [9.194, 1.832, 6.347], [2.877, 1.622, 9.882], [3.503, 1.314, 11.322], [9.324, 9.931, 8.5], [8.232, 5.103, 10.518], [3.969, 6.852, 9.004], [2.619, 8.9, 7.616], [6.53, 4.688, 8.322], [0.095, 9.337, 11.398], [8.684, 1.882, 12.94], [3.077, 2.262, 8.448], [6.088, 8.315, 7.268], [6.265, 6.781, 6.777], [9.045, 6.424, 10.143], [4.022, 4.733, 13.735], [3.602, 1.123, 5.79], [2.701, 5.021, 11.629], [8.343, 5.433, 6.477], [1.749, 6.509, 7.978], [7.386, 0.87, 12.685], [3.414, 7.798, 14.944], [5.746, 3.326, 8.699], [9.06, 0.867, 9.214], [6.586, 8.007, 10.362], [5.972, 8.356, 8.9], [3.092, 10.142, 5.288], [4.138, 3.494, 8.548], [3.555, 2.578, 12.292], [0.46, 8.21, 20.406], [0.508, 9.961, 22.361], [6.996, 1.644, 16.477], [1.874, 9.959, 20.886], [9.732, 2.945, 18.188], [2.157, 1.406, 16.934], [7.123, 2.952, 20.905], [0.425, 4.734, 18.152], [5.712, 1.207, 20.416], [4.88, 6.735, 15.863], [1.791, 3.041, 18.73], [9.715, 4.703, 21.997], [4.677, 2.906, 18.311], [8.567, 9.957, 22.427], [6.043, 4.541, 18.28], [9.412, 6.912, 14.871], [8.234, 4.702, 20.618], [3.512, 2.412, 15.282], [7.123, 6.453, 20.904], [3.31, 9.957, 22.421], [8.569, 6.457, 22.426], [1.874, 2.958, 20.884], [6.916, 10.085, 18.8], [10.58, 7.947, 18.299], [10.333, 1.531, 16.196], [4.533, 5.079, 16.962], [7.126, 9.954, 20.9], [1.18, 9.912, 18.55], [1.834, 4.698, 16.631], [5.753, 2.953, 22.377], [5.708, 4.702, 20.418], [1.873, 6.459, 20.886], [2.989, 8.21, 20.602], [8.65, 8.283, 17.593], [8.238, 8.204, 20.613], [9.713, 8.205, 21.996], [3.191, 3.339, 17.085], [6.809, 6.379, 18.785], [5.709, 8.198, 20.418], [8.568, 2.952, 22.43], [9.715, 1.206, 21.995], [5.754, 6.451, 22.377], [3.136, 9.115, 13.47], [0.458, 4.708, 20.405], [0.576, 1.427, 18.186], [8.745, 2.558, 14.365], [1.069, 7.892, 16.588], [0.51, 2.958, 22.362], [8.68, 2.982, 16.336], [4.733, 0.443, 16.913], [4.456, 4.706, 21.999], [5.753, 9.955, 22.368], [6.548, 8.245, 18.125], [9.544, 6.15, 18.184], [2.992, 1.207, 20.6], [7.118, 2.921, 18.827], [4.456, 8.206, 21.999], [1.478, 6.44, 18.825], [7.361, 4.573, 16.759], [6.008, 1.288, 18.232], [2.988, 4.711, 20.603], [0.509, 6.457, 22.363], [1.45, 1.721, 14.976], [0.462, 1.212, 20.405], [4.458, 1.205, 21.997], [6.681, 7.518, 16.236], [4.609, 10.378, 13.964], [8.24, 1.205, 20.61], [8.436, 6.394, 16.422], [3.311, 2.958, 22.413], [3.311, 6.46, 22.418], [2.162, 0.382, 11.864], [5.292, 1.33, 15.12], [2.806, 9.456, 16.831], [3.962, 8.286, 11.926], [0.93, 6.24, 14.92], [5.86, 6.694, 10.937], [1.917, 10.362, 14.658], [4.598, 8.08, 17.453], [3.912, 6.582, 11.004], [5.974, 3.05, 14.39], [9.863, 4.657, 16.163]]}, "notes_on_the_results": {"known_limit": "Where our DFT code holds a lanthanide's 4f shell in the core, it uses pslibrary's PAW files with an added f projector. That projector was set by agreement with VASP, so a repeat in VASP isn't wholly independent. "}, "run_times": ["melt and quench of 2 cells with the learned potential PET-MAD, 64 runs (155 atoms): 2,363 to 4,359 s each on 4 vCPUs (AMD EPYC, Intel Xeon).", "r²SCAN relaxation in our DFT code, 127 runs (155 atoms): 109 to 729 s each on 16 vCPUs (AMD EPYC, Intel Xeon).", "HSE06 single point in our DFT code, 4 runs (155 atoms): 402 to 594 s each on 16 vCPUs (AMD EPYC)."]}